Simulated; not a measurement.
{"formula": "PdPt4Te8", "space_group": "R-3m", "property": "plasma frequency and Fermi velocity", "method": {"name": "r²SCAN+rVV10", "program": "The DFT code and BoltzTraP2 26.3.1", "known_error": "In our tests on 28 metals, its plasma frequencies missed the measured ones by 13% in the median and were mostly too high, most of all in the magnets Fe and FeSn, at 1.7 and 2.6 times the measured."}, "notes": ["BoltzTraP2 interpolated the bands from 77 irreducible k-points. The sums over the Fermi surface are at 300 K, without spin–orbit coupling. The plasma frequency is Drude's, unscreened. All electrons are taken to have one mean free path λ, which isn't calculated. Correlations that make electrons heavier are left out."], "structure": {"cell": {"a": 7.933, "c": 18.644}, "sites": [["Pd", "3a", 0, 0, 0], ["Pt", "3b", 0, 0, 0.5], ["Pt", "9d", 0.5, 0, 0.5], ["Te", "6c", 0, 0, 0.2428], ["Te", "18h", 0.1629, 0.8371, 0.0899]], "relaxed_in": "r²SCAN+rVV10", "starting_structure": "a calculated one from the Alexandria database"}, "values": {"plasma_frequency_eV": 3.29, "rms_fermi_velocity_1e5_m_per_s": 5.41, "resistivity_times_mean_free_path_1e-16_ohm_m2": 26.6, "lowest_plasma_frequency_eV": 3.23, "highest_plasma_frequency_eV": 3.41, "resistivity_times_mean_free_path_along_best_axis_1e-16_ohm_m2": 22.7, "resistivity_times_mean_free_path_along_worst_axis_1e-16_ohm_m2": 29.1}, "ground_state": {"method": "r²SCAN+rVV10", "program": "dft", "energy_above_hull_meV_per_atom": 71, "magnetic_order": "none"}, "notes_on_the_results": {"notes": ["The plasma frequency is 3.23 eV in the ab plane and 3.41 along c, with a root mean square of 3.29. On their own k-mesh, these sums have 0.37 states per eV and atom at the Fermi level.", "The resistivity times λ is 29.1 × 10⁻¹⁶ Ω m² in the ab plane and 22.7 along c, with a harmonic mean of 26.6."]}, "run_times": {"this_property": ["r²SCAN+rVV10 single point with band energies, 3 runs (13 atoms, 5×5×5 k-mesh): from 18 s (bands at 32 k-points) to 26 s (bands at 320 k-points) on 16 vCPUs (Intel Xeon), summing to 62 s.", "BoltzTraP2, band interpolation and Boltzmann transport, 2 runs (13 atoms, 7 bands): 3 s (32 irreducible k-points) and 4 s (77 irreducible k-points) on 4 vCPUs (Intel Xeon).", "Together these used 17 vCPU-minutes."]}}